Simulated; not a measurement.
{"formula": "La3Rh4Ge4", "space_group": "Immm", "property": "Raman spectrum", "method": {"name": "harmonic modes at Γ, from force constants by perturbation theory in r²SCAN", "program": "The DFT code, with our own scripts for the modes and their symmetries", "known_error": "In our tests on 8 metals, half of 23 measured Raman lines were met within 2.1%, but three were 13 to 15% off."}, "notes": ["Only a few kinds of bond are examined in naming a mode's motion, so it may also stretch others.", "The lines' areas aren't calculated.", "The k-points can move a metal's low modes far: in our tests a denser mesh raised one by half in one metal, and made a large imaginary one real in another.", "Wavevectors q are in the reciprocal axes of the conventional cell."], "caution": "Some of these results are doubtful; see the notes after them.", "values": {"lines_allowed_by_symmetry": 15, "strongest_line_cm-1": null, "strongest_line_percent_of_area": null, "strongest_line_efficiency_1e-9_per_cm_per_sr": null, "total_efficiency_1e-9_per_cm_per_sr": null, "lines": [{"frequency_cm-1": 66, "symmetry": "B2g", "kinetic_energy_and_motion": "Rh 56%, La 36%"}, {"frequency_cm-1": 68, "symmetry": "B3g", "kinetic_energy_and_motion": "La 89%"}, {"frequency_cm-1": 77, "symmetry": "B2g", "kinetic_energy_and_motion": "Rh 42%, La 40%, Ge 18%"}, {"frequency_cm-1": 91, "symmetry": "B3g", "kinetic_energy_and_motion": "Rh 67%, Ge 28%"}, {"frequency_cm-1": 99, "symmetry": "Ag", "kinetic_energy_and_motion": "La 98%"}, {"frequency_cm-1": 123, "symmetry": "B2g", "kinetic_energy_and_motion": "Ge 81%"}, {"frequency_cm-1": 125, "symmetry": "Ag", "kinetic_energy_and_motion": "Rh 87%"}, {"frequency_cm-1": 141, "symmetry": "B3g", "kinetic_energy_and_motion": "Ge 52%, Rh 43%"}, {"frequency_cm-1": 146, "symmetry": "B2g", "kinetic_energy_and_motion": "Ge 47%, Rh 40%"}, {"frequency_cm-1": 158, "symmetry": "Ag", "kinetic_energy_and_motion": "Rh 100%"}, {"frequency_cm-1": 218, "symmetry": "B3g", "kinetic_energy_and_motion": "Ge 71%, Rh 29%; stretches Rh–Ge"}, {"frequency_cm-1": 230, "symmetry": "Ag", "kinetic_energy_and_motion": "Ge 96%; stretches Ge–Ge"}, {"frequency_cm-1": 238, "symmetry": "B3g", "kinetic_energy_and_motion": "Rh 56%, Ge 43%; stretches Rh–Ge"}, {"frequency_cm-1": 248, "symmetry": "Ag", "kinetic_energy_and_motion": "Ge 89%; stretches Rh–Ge"}, {"frequency_cm-1": 248, "symmetry": "B2g", "kinetic_energy_and_motion": "Rh 54%, Ge 46%; stretches Rh–Ge"}], "optical_modes_by_where_symmetry_allows_them": {"Raman": "5Ag + 5B2g + 5B3g", "infrared": "5B1u + 5B2u + 5B3u"}}, "structure": {"cell": {"a": 4.19, "b": 4.246, "c": 25.354}, "sites": [["La", "2a", 0, 0, 0], ["La", "4j", 0.5, 0, 0.3556], ["Rh", "4i", 0, 0, 0.2498], ["Rh", "4j", 0.5, 0, 0.1006], ["Ge", "4i", 0, 0, 0.4506], ["Ge", "4j", 0.5, 0, 0.1989]], "relaxed_in": "r²SCAN", "starting_structure": "a calculated one from the Materials Project"}, "ground_state": {"method": "r²SCAN", "program": "dft", "energy_above_hull_meV_per_atom": 0, "magnetic_order": "none"}, "notes_on_the_results": {"notes": ["In r²SCAN the crystal has no gap, so any laser would be in resonance.", "Its harmonic spectrum, by frozen waves, has a mode of 21i cm⁻¹ at q = (1/2, 0, 0), so the crystal may distort at 0 K, and all of this is for the undistorted structure."]}, "run_times": {"this_property": ["r²SCAN DFPT Γ-point phonons with their ground state (11 atoms, 400 k-points): 51 min on 16 vCPUs (AMD EPYC)."]}}